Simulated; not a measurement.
{"formula": "RbNiPaS3", "space_group": "Cmcm", "property": "band gap", "method": {"name": "HSE06, without phonons or spin–orbit coupling, but for the values that name the coupling", "program": "dft", "known_error": "In our three tests on gaps that end in an empty f level, HSE06 without spin–orbit coupling lay 0 to 1.1 eV above the measured optical gap."}, "notes": ["The change that spin–orbit coupling makes to the gap is from HSE06 made self-consistent with it.", "Coordinates of k are in the reciprocal axes of the conventional cell.", "The remaining notes are on the crystal's structure and ground state.", "Few compounds of Pa have been made, so a missing competing phase is likelier than usual."], "structure": {"cell": {"a": 3.904, "b": 14.676, "c": 10.07}, "sites": [["Rb", "4c", 0, 0.2598, 0.25], ["Ni", "4c", 0, 0.5282, 0.25], ["Pa", "4a", 0, 0, 0], ["S", "4c", 0, 0.9433, 0.25], ["S", "8f", 0, 0.3826, 0.5676]], "relaxed_in": "r²SCAN", "starting_structure": "a calculated one from the Alexandria database"}, "values": {"band_gap_eV": 1.52, "gap_type": "direct", "valence_top_at": "zone-boundary point k = (0, 1, 0)", "conduction_bottom_at": "zone-boundary point k = (0, 1, 0)", "least_direct_gap_eV": 1.52, "band_gap_with_spin_orbit_eV": 1.44, "least_direct_gap_with_spin_orbit_eV": 1.44}, "ground_state": {"method": "r²SCAN", "program": "dft", "energy_above_hull_meV_per_atom": 0, "band_gap_eV": 0.65, "band_gap_with_spin_orbit_eV": 0.5, "magnetic_order": "none"}, "notes_on_the_results": {"notes": ["The coupling changes the ground state's gap by at most a third, and on average narrows its direct gaps by under a third of the least one, so the bands are taken not to be inverted by it."]}, "run_times": {"this_property": ["HSE06 single point with band energies, 2 runs (12 atoms): 66 s (20 k-points, bands at 4 k-points) and 5.1 min (81 k-points, bands at 5 k-points) on 16 vCPUs.", "HSE06 single point (12 atoms, 48 k-points): 1.8 min on 16 vCPUs (Intel Xeon).", "HSE06+SOC single point (12 atoms, 48 k-points): 56 min on 16 vCPUs (Intel Xeon).", "Together these used 17 vCPU-hours."]}}